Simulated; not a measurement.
{"formula": "LiDySe2", "space_group": "R-3m", "property": "band gap under pressure", "method": {"name": "r²SCAN, from cells of slightly less and more volume with the shape and atoms relaxed, at 0 K", "program": "our DFT code", "known_error": "In our tests of r²SCAN on nine mostly stiff crystals without moments, the gap's dE/d ln V was on average 1.0 eV from the measured one and its dE/dP 7 meV per GPa, though a soft crystal's error per GPa can be many times that; none of those tests used our PAW files with 4f in the core."}, "notes": ["With 4f held in the core, the band edges are those of the other electrons, and the real crystal may have a 4f level between them.", "The remaining notes are on the crystal's structure and ground state.", "Dy is calculated as trivalent, with its 4f electrons held in the core, so their moment and levels are left out. Its PAW file is pslibrary's, regenerated with an added f projector that was set by agreement with VASP.", "The gap in r²SCAN is typically 20 to 30% too narrow, by our tests."], "caution": "The crystal's structure or ground state is in some doubt; see the notes after the results.", "values": {"gap_slope_with_pressure_meV_per_GPa": -95.0, "gap_slope_with_log_volume_eV": 4.15, "least_direct_gap_slope_with_log_volume_eV": 2.22, "hydrostatic_bulk_modulus_GPa": 43.7}, "structure": {"cell": {"a": 4.054, "c": 19.463}, "sites": [["Li", "3a", 0, 0, 0], ["Dy", "3b", 0, 0, 0.5], ["Se", "6c", 0, 0, 0.2504]], "relaxed_in": "r²SCAN", "starting_structure": "a calculated one from the Materials Project"}, "ground_state": {"method": "r²SCAN", "program": "our DFT code", "energy_above_hull_meV_per_atom": 0, "band_gap_eV": 1.95, "magnetic_order_without_4f_moments": "none"}, "notes_on_the_results": {"notes": ["With 2% less and more volume (steps of 0.02 in ln V), and the shape and atoms relaxed, the pressure changes by +0.92 and −0.83 GPa, which is a bulk modulus of 43.7 GPa. Each 1% of volume changes a by 0.26% and c by 0.47%.", "The r²SCAN gap changes by −87 meV when squeezed and by +79 meV when stretched, so dE/d ln V is 4.15 eV and dE/dP is −95.0 meV per GPa.", "The least direct gap changes by −46 meV when squeezed and by +43 meV when stretched, so its dE/d ln V is 2.22 eV and its dE/dP is −50.7 meV per GPa.", "The remaining notes are on the crystal's structure and ground state.", "Learned potentials relaxed some other structures of this formula and put them higher, and DFT didn't calculate them, so one may still be lower."]}, "run_times": {"this_property": ["Our DFT code, r²SCAN relaxation in a fixed cell, 5 runs (4 atoms, 500 k-points): from 7 s (1 step) to 24 s (3 steps) on 4 vCPUs (Intel Xeon), summing to 67 s.", "Our DFT code, r²SCAN single point with band energies, 3 runs (4 atoms, 108 k-points, bands at 40 k-points): 5 to 8 s each on 4 vCPUs (Intel Xeon), summing to 19 s.", "Together these used 5.7 vCPU-minutes."]}}